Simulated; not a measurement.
{"subject": "Diffusion of one Cu adatom on TiN(111), with a full layer of O in the places of the next N", "series": ["Adatoms on TiN(111), with a full layer of O in the places of the next N, in which the adatom changes"], "substrate": "The cell has Ti₄₈N₃₆O₂₄ and one adatom, in 10.35 × 10.35 Å at 120°, and is 24.7 Å high. The slab was cut from the bulk crystal, with 7 atomic layers, of which 4 are Ti. The lowest 3 are held at the bulk's places. A held layer of O covers its back. Its lattice constants are r²SCAN+rVV10's. The full, ordered layer is an idealised ending. The clean slab was relaxed in each semilocal method, also from one random shake, which found nothing lower by over 0.02 eV.", "method": {"r²SCAN+rVV10": "Plane-wave PAW in the DFT code, with a cutoff of 570 eV (the middle of a smooth one), 3 × 3 k-points centred on Γ, Gaussian smearing of 0.15 eV extrapolated to zero, and a dipole correction. Sites and saddles were run without spin, unless a test of each found a lower magnetic state. Each site and saddle is converged to 0.03 eV/Å on DFT's own forces, and each saddle's DFT curvature along its path is negative or nearly zero, unless a doubt says otherwise. Forces had an SCF tolerance of 1e-6 eV an atom, which is looser than the default. Each energy had the default, and the program's search for lower electronic states.", "rev-vdW-DF2": "Converged in the same way in the same cell, with a cutoff of 510 eV. Its points began at r²SCAN+rVV10's, and it had no search of its own for other sites or paths.", "RPBE": "Converged in the same way in the same cell, with a cutoff of 510 eV. Its points began at r²SCAN+rVV10's, and it had no search of its own for other sites or paths.", "search": "The learned potential PET-MAD-S v1.6.0 and then PET-OMAD-S v1.0.0, corrected to this case's 14 r²SCAN+rVV10 points, proposed the structures. From 6 unlike places it found 2 sites and traced 2 paths between sites. Exchange with the surface's atoms isn't covered. Every energy here is DFT's, but which sites a saddle joins, and the stability of each point in other directions, rest on that corrected potential.", "left_out": "The energies have no zero-point or thermal part, and no spin–orbit coupling. The cell is neutral, and the surface has no defects but those named."}, "known_errors": ["Against 87 measured barriers on flat faces, mostly of metals, r²SCAN+rVV10's median error is 26% (0.08 eV), more often too high than too low, which misses our mark of 20%. Between cases that share an adatom or a substrate and differ by over 0.1 eV, it has the right order in 169 of 186 pairs, with a mean error of 47% of the mean difference. The measurements have errors too, and those of different laboratories sometimes differ severalfold. Only 9 of them aren't on metals (Ge(001), Si(001), TiO2(110), graphene), and there the median error is 31% (0.09 eV), or 26% in PBEsol.", "Against 26 measured adsorption energies of metal atoms, nearly all on metals, r²SCAN+rVV10's median error is 26% (0.53 eV; always guessing the measured median gives 15%), and it binds too strongly in 21. That misses our mark of 10%.", "A harder search from other starts, begun on another potential, was made for 19 random cases of this sort (4 slower ones, on the less symmetric faces above all, had not ended, and may do worse). It changed 1 of 18 barriers by over 0.03 eV (+0.12 eV), and 3 more had a value in only one of the searches. Rearranged structures are only met by chance, and it met one over 0.1 eV below the usual search's lowest in 4 of those cases. In one its lowest site was 0.1 eV (3%) lower.", "Thicker or wider slabs of this sort weren't tried with an adatom."], "meanings": "An adsorption energy is from the clean slab and the free atom, and is negative where the atom binds. A barrier for hopping is the highest saddle on the lowest route that was found from the adatom's lowest site to a copy of it, less that site's energy. A structure counts as rearranged, and not as a site, if an atom of the slab has left its place, or if the adatom lies over 2 Å below where it would touch the slab from above (by covalent radii).", "energies_eV": {"barrier for hopping, in the easiest direction": {"r²SCAN+rVV10": 0.148, "rev-vdW-DF2": 0.102, "RPBE": 0.053}, "adsorption energy": {"r²SCAN+rVV10": -1.998, "rev-vdW-DF2": -1.688, "RPBE": -1.081}}, "agreement_between_methods": ["The barrier for hopping spans 0.095 eV among these 3 methods, or 94% of their mean size.", "The adsorption energy spans 0.917 eV among these 3 methods, or 58% of their mean size.", "They agree on the sign of each energy that more than one of them gives."], "rates_per_second": {"about": "At 25, 100, 250 and 400 °C, for crossing one copy of that saddle from the site that its barrier counts from, by transition-state theory with no tunnelling or recrossing. Every method takes r²SCAN+rVV10's prefactors, which treat the adatom alone, on a held slab, as a quantum harmonic oscillator. The prefactors haven't been checked against measurements, and an error of 0.1 eV in a barrier changes a rate 49-fold at 25 °C and 5.6-fold at 400 °C.", "hopping, in the easiest direction": {"prefactor": "2.1e12, 2.2e12, 2.2e12, 2.2e12 (from vibrations of 3.2, 3.2 and 4.5 THz at the site, and 3.9 and 5.6 THz across the saddle)", "note": "The barrier is under 3 kT from 25 °C in RPBE, and from 250 °C in rev-vdW-DF2, and from 400 °C in r²SCAN+rVV10. The motion is then no longer by separate hops, and the rate is only a scale.", "r²SCAN+rVV10": "6.8e9, 2.2e10, 8.1e10, 1.7e11", "rev-vdW-DF2": "4.1e10, 9.0e10, 2.2e11, 3.7e11", "RPBE": "2.7e11, 4.1e11, 6.6e11, 8.6e11", "fastest_over_slowest": "40, 19, 8.2, 5.1"}}, "routes_in_r²SCAN+rVV10": {"barrier for hopping, in the easiest direction": "Routes of this height span the whole plane. On the corrected potential one of them has 2 moves, of 1.7 and 1.7 Å, and advances by (2.6, 1.5) Å."}, "sites_and_saddles_in_r²SCAN+rVV10": {"lowest site": {"nearest_neighbours_A": "3 O at 2.02, 3 Ti at 2.77", "height_over_the_clean_slab's_outermost_atom_A": 1.14, "most_displaced_atom_of_the_slab": "Ti, by 0.09 Å", "adatom's_Bader_charge_e": 0.8, "adatom's_Hirshfeld_moment_muB": 0.0, "change_in_the_work_function_eV": -0.86, "atoms_around_the_adatom_A": "Cu 0.00 0.00 0.00; O 0.86 1.49 -1.06; O -1.72 0.00 -1.06; O 0.86 -1.49 -1.06; Ti -0.88 1.52 -2.15; Ti 1.75 0.00 -2.15; Ti -0.88 -1.52 -2.15; N 0.00 0.00 -3.32; O -1.73 2.99 -1.13; O 3.45 0.00 -1.13; O -1.73 -2.99 -1.13; Ti 1.72 2.98 -2.06; Ti -3.44 0.00 -2.06; Ti 1.72 -2.98 -2.06"}, "saddle of the hop": {"energy_over_the_lowest_site_eV": 0.148, "nearest_neighbours_A": "2 O at 1.99, 1 O at 2.37, 1 Ti at 2.46", "height_over_the_clean_slab's_outermost_atom_A": 1.31, "most_displaced_atom_of_the_slab": "Ti, by 0.20 Å", "adatom's_Bader_charge_e": 0.8, "adatom's_Hirshfeld_moment_muB": 0.0, "change_in_the_work_function_eV": -1.06, "adatom's_rough_share_of_the_motion_along_the_path": 0.96, "atoms_around_the_adatom_A": "Cu 0.00 0.00 0.00; O 1.55 -0.28 -1.22; O -1.02 1.20 -1.22; O -1.00 -1.74 -1.26; Ti -0.17 -0.29 -2.44; O 1.55 2.69 -1.28; Ti -0.17 2.72 -2.24; Ti 2.44 1.21 -2.24; Ti 2.43 -1.76 -2.23; Ti -2.75 1.23 -2.23; N 0.71 1.23 -3.49; O 1.55 -3.25 -1.29; O -3.59 -0.28 -1.29; Ti -0.17 -3.26 -2.22; Ti -2.74 -1.78 -2.22; N 0.71 -1.79 -3.49; N -1.91 -0.28 -3.49"}, "other site 1": {"energy_over_the_lowest_site_eV": 0.135, "nearest_neighbours_A": "1 O at 2.07, 2 O at 2.08, 1 Ti at 2.43", "height_over_the_clean_slab's_outermost_atom_A": 1.28, "most_displaced_atom_of_the_slab": "Ti, by 0.22 Å", "adatom's_Bader_charge_e": 0.81, "adatom's_Hirshfeld_moment_muB": 0.0, "change_in_the_work_function_eV": -1.04, "atoms_around_the_adatom_A": "Cu 0.00 0.00 0.00; O -0.84 1.46 -1.21; O -0.84 -1.46 -1.21; O 1.69 0.00 -1.21; Ti 0.00 0.00 -2.43; O -3.43 0.00 -1.26; O 1.72 2.97 -1.26; O 1.72 -2.97 -1.26; Ti -0.01 2.99 -2.20; Ti -2.58 1.50 -2.20; Ti 2.59 1.48 -2.20; Ti -2.58 -1.50 -2.20; Ti -0.01 -2.99 -2.20; Ti 2.59 -1.48 -2.20; N -1.75 0.00 -3.47; N 0.87 1.51 -3.47; N 0.87 -1.51 -3.47"}}, "clean_surface": {"work_function_eV": {"r²SCAN+rVV10": 5.64, "rev-vdW-DF2": 5.91, "RPBE": 5.61}, "top_layer's_d_band_centre_from_the_Fermi_level_eV": {"r²SCAN+rVV10": {"Ti": 0.68}}}, "free_atom": {"moment_muB": {"r²SCAN+rVV10": 1.0, "rev-vdW-DF2": 1.0, "RPBE": 1.0}}, "run_times": ["r²SCAN+rVV10 relaxation of a clean slab (108 atoms): 578 s on 16 vCPUs (AMD EPYC).", "search for sites and paths on the learned potential PET-MAD-S v1.6.0 (109 atoms): 133 s on 8 vCPUs (AMD EPYC).", "r²SCAN+rVV10 single points that steer the search in the DFT code, 3 runs (109 atoms): 72 to 219 s each on 16 vCPUs (AMD EPYC, Intel Xeon).", "search for sites and paths on the learned potential PET-OMAD-S v1.0.0, corrected to the DFT points so far, 4 runs (109 atoms): 63 to 171 s each on 8 vCPUs (AMD EPYC, Intel Xeon).", "r²SCAN+rVV10 points that settle a minimum, and its search for lower states, in the DFT code, 2 runs (109 atoms): 970 to 1,155 s each on 16 vCPUs (Intel Xeon).", "r²SCAN+rVV10 points that settle a saddle, and its search for lower states, in the DFT code (109 atoms): 849 s on 16 vCPUs (Intel Xeon).", "r²SCAN+rVV10 single point of a clean slab, with the search for lower states, in the DFT code (108 atoms): 621 s on 16 vCPUs (AMD EPYC).", "r²SCAN+rVV10 states of a free atom in the DFT code (1 atoms): 40 s on 8 vCPUs (AMD EPYC).", "r²SCAN+rVV10 single points for the adatom's vibrations in the DFT code, 2 runs (109 atoms): 291 to 804 s each on 16 vCPUs (AMD EPYC, Intel Xeon).", "rev-vdW-DF2 relaxation of a clean slab, 2 runs (108 atoms): 31 to 286 s each on 16 vCPUs (AMD EPYC).", "rev-vdW-DF2 single point of a clean slab, with the search for lower states, in the DFT code (108 atoms): 261 s on 16 vCPUs (AMD EPYC).", "rev-vdW-DF2 states of a free atom in the DFT code (1 atoms): 20 s on 8 vCPUs (AMD EPYC).", "rev-vdW-DF2 points that settle a minimum, and its search for lower states, in the DFT code, 2 runs (109 atoms): 464 to 843 s each on 16 vCPUs (Intel Xeon).", "rev-vdW-DF2 points that settle a saddle, and its search for lower states, in the DFT code (109 atoms): 1,309 s on 16 vCPUs (Intel Xeon).", "RPBE relaxation of a clean slab, 2 runs (108 atoms): 24 to 261 s each on 16 vCPUs (AMD EPYC).", "RPBE single point of a clean slab, with the search for lower states, in the DFT code (108 atoms): 226 s on 16 vCPUs (AMD EPYC).", "RPBE states of a free atom in the DFT code (1 atoms): 12 s on 8 vCPUs (AMD EPYC).", "RPBE points that settle a minimum, and its search for lower states, in the DFT code, 2 runs (109 atoms): 330 to 425 s each on 16 vCPUs (AMD EPYC).", "RPBE points that settle a saddle, and its search for lower states, in the DFT code (109 atoms): 1,301 s on 16 vCPUs (Intel Xeon)."]}